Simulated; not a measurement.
{"formula": "Rb3BiCl6", "space_group": "P2_1/c", "property": "band gap", "method": {"name": "HSE06, without phonons or spin–orbit coupling, but for the values that name the coupling", "program": "dft", "known_error": "In our tests on 56 compounds of Tl, Pb or Bi, HSE06 without spin–orbit coupling missed the measured gap by 0.5 eV on average, and was usually too wide."}, "notes": ["The change that spin–orbit coupling makes to the gap is from HSE06 made self-consistent with it.", "In our tests on 16 gaps under 4 eV, HSE06 with the coupling was 0.2 eV narrower than measured on average, and it can be 1 eV narrower in an ionic crystal.", "Coordinates of k are in the reciprocal axes of the conventional cell."], "values": {"band_gap_eV": 5.11, "gap_type": "indirect", "valence_top_at": "zone-boundary point k = (0, 0.5, 0.5)", "conduction_bottom_at": "zone-boundary point k = (0.5, 0, 0)", "least_direct_gap_eV": 5.15, "least_direct_gap_at": "zone-boundary point k = (0.5, 0, 0)", "band_gap_with_spin_orbit_eV": 3.93, "least_direct_gap_with_spin_orbit_eV": 3.97}, "structure": {"cell": {"a": 7.533, "b": 8.278, "c": 12.914, "beta": 122.96}, "sites": [["Rb", "2a", 0, 0, 0], ["Rb", "4e", 0.2103, 0.0832, 0.7446], ["Bi", "2d", 0.5, 0, 0.5], ["Cl", "4e", 0.1526, 0.1703, 0.4479], ["Cl", "4e", 0.2668, 0.7225, 0.4254], ["Cl", "4e", 0.403, 0.058, 0.2684]], "relaxed_in": "r²SCAN+rVV10", "starting_structure": "a calculated one from the Open Quantum Materials Database"}, "ground_state": {"method": "r²SCAN+rVV10", "program": "dft", "energy_above_hull_meV_per_atom": 20, "band_gap_eV": 4.56, "band_gap_with_spin_orbit_eV": 3.4, "magnetic_order": "none"}, "notes_on_the_results": {"notes": ["The remaining notes are on the crystal's structure and ground state.", "The crystal lies 20 meV per atom above another structure of this formula, one built by analogy with a form of Rb₃TlCl₆, in space group P2_1/c too but with its atoms arranged differently."]}, "run_times": {"this_property": ["HSE06 single point with band energies, 2 runs (20 atoms, 8 k-points): 17 s (bands at 2 k-points) and 19 s (bands at 5 k-points) on 16 vCPUs.", "HSE06+SOC single point with band energies (20 atoms, 8 k-points, bands at 2 k-points): 87 s on 32 vCPUs (Intel Xeon).", "Together these used 56 vCPU-minutes."]}}